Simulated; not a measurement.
{"material": "amorphous Sc₀.₆La₀.₄O₁.₅ on 4H-SiC", "family": "amorphous insulators on GaN and silicon carbide", "design": {"channel": "4H-SiC", "host": "Sc", "guest": "La", "share": 0.4, "nitrogen": 0}, "what": "one periodic stack of amorphous Sc₀.₆La₀.₄O₁.₅ and 4H-SiC(0001), with two interfaces", "formula": "La15Sc23C120H24O69Si120", "method": "Quenched from the melt with the learned potential PET-MAD, and partly relaxed in r²SCAN with the channel's inner planes held. The barriers use this stack's line-up, HSE06 edges for the channel, and dielectric-dependent PBE0 edges for the vibrating glass. The channel is two mirrored halves, whose backs are capped with hydrogen and face each other across a gap.", "check_against_measurements": {"summary": "Barriers for holes were compared with 18 photoemission values from three groups, mostly of simple oxides on GaN. A change of insulator within one group's values was 0.63 eV off, against 1.03 eV for predicting no change, but among the metal oxides alone it was hardly better than predicting no change. Barriers for electrons failed the same check (1.6 eV off, no better than no change), and oxynitrides, the interface's own dipole and the other properties are unchecked.", "properties": {"barrier for holes": {"bar": "missed, with an error in a change of 0.63 eV, where 0.5 was allowed and predicting no change gives 1.03", "least_change_taken_as_resolved": "0.65 eV"}}, "failed": {"barrier for electrons": "an error in a change of 1.63 eV, against a bar of 0.50 and 1.60 for predicting no change"}}, "known_limit": "Against 12 measured cases on GaN and SiC, ten of this method's conduction edges were within about 0.8 eV, as often high as low. MgO's was about 3 eV too low, and that of an oxide of Al and Ti 1.5 eV too high. So a change in the barrier for electrons between insulators was no better than predicting none.", "caveats": ["By our own rule, a cell is partly crystallised if its cations' strongest Bragg peak is over half a perfect crystal's. Glassy ones have 0.15 to 0.4 of it, and some lie between.", "The hybrid's gaps of these glasses can miss those of real films by about 2 eV either way. Silica's is 9.9 eV against a measured 8.9 (Afanas'ev and Stesmans, 2000), and MgO's barriers on GaN are 2.3 eV for holes and 0.1 for electrons, against a measured 1.2 and 2.8 (Supardan and colleagues, 2019)."], "quench_ps": 13.8, "partly_crystallised": false, "strongest_bragg_peak_of_the_cations": 0.361, "barriers_ev": {"electrons": 1.0, "holes": 1.484}, "r2scan_gap_at_one_k_point_ev": 1.502, "largest_force_left_ev_angstrom": 0.031, "structure_from_learned_potential": {"lattice_angstrom": [[9.228, 5.328, 0.0], [-9.228, 5.328, 0.0], [0.0, 0.0, 45.119]], "sites_fractional": [["Si", 0.9978, 0.4986, 0.6073], ["Si", 0.1725, 0.8373, 0.6084], ["Si", 0.0, 0.0009, 0.6087], ["Si", 0.1645, 0.3326, 0.6073], ["Si", 0.3313, 0.6674, 0.6085], ["Si", 0.3343, 0.171, 0.6077], ["Si", 0.5021, 0.503, 0.6087], ["Si", 0.6666, 0.8351, 0.6079], ["Si", 0.5011, 0.0048, 0.6025], ["Si", 0.6654, 0.3343, 0.6073], ["Si", 0.8385, 0.6687, 0.6095], ["Si", 0.8289, 0.1636, 0.6071], ["C", 0.1664, 0.6672, 0.5938], ["C", 0.3335, 0.0042, 0.5928], ["C", 0.1665, 0.1676, 0.5934], ["C", 0.3334, 0.5016, 0.5944], ["C", 0.4982, 0.8329, 0.5933], ["C", 0.4999, 0.3365, 0.5933], ["C", 0.6695, 0.6688, 0.5946], ["C", 0.8326, 0.9993, 0.5935], ["C", 0.668, 0.17, 0.592], ["C", 0.833, 0.501, 0.5937], ["C", 0.0035, 0.8352, 0.5945], ["C", 0.9979, 0.3317, 0.5933], ["Si", 0.1664, 0.6666, 0.552], ["Si", 0.3331, 0.0008, 0.5512], ["Si", 0.1665, 0.1667, 0.5519], ["Si", 0.3334, 0.5003, 0.5522], ["Si", 0.4996, 0.8331, 0.5514], ["Si", 0.4998, 0.3343, 0.5518], ["Si", 0.6675, 0.6669, 0.5524], ["Si", 0.8334, 0.9996, 0.5519], ["Si", 0.6669, 0.1673, 0.5508], ["Si", 0.8332, 0.5006, 0.552], ["Si", 0.0004, 0.8334, 0.5524], ["Si", 0.9996, 0.3329, 0.5517], ["C", 0.1667, 0.5, 0.5377], ["C", 0.3333, 0.8333, 0.5377], ["C", 0.1667, 1.0, 0.5377], ["C", 0.3333, 0.3333, 0.5377], ["C", 0.5, 0.6667, 0.5377], ["C", 0.5, 0.1667, 0.5377], ["C", 0.6667, 0.5, 0.5377], ["C", 0.8333, 0.8333, 0.5377], ["C", 0.6667, 1.0, 0.5377], ["C", 0.8333, 0.3333, 0.5377], ["C", 0.0, 0.6667, 0.5377], ["C", 0.0, 0.1667, 0.5377], ["Si", 0.1667, 0.5, 0.4958], ["Si", 0.3333, 0.8333, 0.4958], ["Si", 0.1667, 1.0, 0.4958], ["Si", 0.3333, 0.3333, 0.4958], ["Si", 0.5, 0.6667, 0.4958], ["Si", 0.5, 0.1667, 0.4958], ["Si", 0.6667, 0.5, 0.4958], ["Si", 0.8333, 0.8333, 0.4958], ["Si", 0.6667, 1.0, 0.4958], ["Si", 0.8333, 0.3333, 0.4958], ["Si", 0.0, 0.6667, 0.4958], ["Si", 0.0, 0.1667, 0.4958], ["C", 0.1667, 0.6667, 0.4818], ["C", 0.3333, 0.0, 0.4818], ["C", 0.1667, 0.1667, 0.4818], ["C", 0.3333, 0.5, 0.4818], ["C", 0.5, 0.8333, 0.4818], ["C", 0.5, 0.3333, 0.4818], ["C", 0.6667, 0.6667, 0.4818], ["C", 0.8333, 0.0, 0.4818], ["C", 0.6667, 0.1667, 0.4818], ["C", 0.8333, 0.5, 0.4818], ["C", 0.0, 0.8333, 0.4818], ["C", 0.0, 0.3333, 0.4818], ["Si", 0.1667, 0.6667, 0.44], ["Si", 0.3333, 0.0, 0.44], ["Si", 0.1667, 0.1667, 0.44], ["Si", 0.3333, 0.5, 0.44], ["Si", 0.5, 0.8333, 0.44], ["Si", 0.5, 0.3333, 0.44], ["Si", 0.6667, 0.6667, 0.44], ["Si", 0.8333, 0.0, 0.44], ["Si", 0.6667, 0.1667, 0.44], ["Si", 0.8333, 0.5, 0.44], ["Si", 0.0, 0.8333, 0.44], ["Si", 0.0, 0.3333, 0.44], ["C", 1.0, 0.5, 0.4261], ["C", 0.1667, 0.8333, 0.4261], ["C", 0.0, 0.0, 0.4261], ["C", 0.1667, 0.3333, 0.4261], ["C", 0.3333, 0.6667, 0.4261], ["C", 0.3333, 0.1667, 0.4261], ["C", 0.5, 0.5, 0.4261], ["C", 0.6667, 0.8333, 0.4261], ["C", 0.5, 1.0, 0.4261], ["C", 0.6667, 0.3333, 0.4261], ["C", 0.8333, 0.6667, 0.4261], ["C", 0.8333, 0.1667, 0.4261], ["Si", 1.0, 0.5, 0.3842], ["Si", 0.1667, 0.8333, 0.3842], ["Si", 0.0, 0.0, 0.3842], ["Si", 0.1667, 0.3333, 0.3842], ["Si", 0.3333, 0.6667, 0.3842], ["Si", 0.3333, 0.1667, 0.3842], ["Si", 0.5, 0.5, 0.3842], ["Si", 0.6667, 0.8333, 0.3842], ["Si", 0.5, 1.0, 0.3842], ["Si", 0.6667, 0.3333, 0.3842], ["Si", 0.8333, 0.6667, 0.3842], ["Si", 0.8333, 0.1667, 0.3842], ["C", 0.1667, 0.6667, 0.3702], ["C", 0.3333, 0.0, 0.3702], ["C", 0.1667, 0.1667, 0.3702], ["C", 0.3333, 0.5, 0.3702], ["C", 0.5, 0.8333, 0.3702], ["C", 0.5, 0.3333, 0.3702], ["C", 0.6667, 0.6667, 0.3702], ["C", 0.8333, 0.0, 0.3702], ["C", 0.6667, 0.1667, 0.3702], ["C", 0.8333, 0.5, 0.3702], ["C", 0.0, 0.8333, 0.3702], ["C", 0.0, 0.3333, 0.3702], ["H", 0.1667, 0.6667, 0.3465], ["H", 0.3333, 0.0, 0.3465], ["H", 0.1667, 0.1667, 0.3465], ["H", 0.3333, 0.5, 0.3465], ["H", 0.5, 0.8333, 0.3465], ["H", 0.5, 0.3333, 0.3465], ["H", 0.6667, 0.6667, 0.3465], ["H", 0.8333, 0.0, 0.3465], ["H", 0.6667, 0.1667, 0.3465], ["H", 0.8333, 0.5, 0.3465], ["H", 0.0, 0.8333, 0.3465], ["H", 0.0, 0.3333, 0.3465], ["Si", 0.0017, 0.5034, 0.0005], ["Si", 0.1656, 0.8355, 0.0011], ["Si", 0.9981, 0.9994, 0.9991], ["Si", 0.1706, 0.3381, 0.999], ["Si", 0.3346, 0.6725, 0.0005], ["Si", 0.3283, 0.1631, 0.0007], ["Si", 0.5001, 0.5009, 0.9998], ["Si", 0.6627, 0.8357, 0.9994], ["Si", 0.4986, 0.0014, 0.9992], ["Si", 0.6728, 0.3349, 0.9992], ["Si", 0.8298, 0.6691, 0.0007], ["Si", 0.8329, 0.1643, 0.9999], ["C", 0.1659, 0.6684, 0.0144], ["C", 0.333, 0.0003, 0.0141], ["C", 0.165, 0.1684, 0.0135], ["C", 0.335, 0.5034, 0.0136], ["C", 0.4997, 0.8375, 0.0143], ["C", 0.5013, 0.3322, 0.0125], ["C", 0.6637, 0.6686, 0.0137], ["C", 0.8321, 0.9993, 0.0136], ["C", 0.6672, 0.167, 0.0133], ["C", 0.8342, 0.5023, 0.0137], ["C", 0.9985, 0.8341, 0.0142], ["C", 0.0004, 0.3345, 0.0128], ["Si", 0.1663, 0.6669, 0.0561], ["Si", 0.3334, 1.0, 0.056], ["Si", 0.1662, 0.167, 0.0556], ["Si", 0.3338, 0.5005, 0.0557], ["Si", 0.5002, 0.8343, 0.0559], ["Si", 0.5004, 0.3331, 0.0554], ["Si", 0.6659, 0.6672, 0.0558], ["Si", 0.8331, 0.9998, 0.0556], ["Si", 0.6666, 0.1665, 0.0556], ["Si", 0.8335, 0.5003, 0.0559], ["Si", 0.9997, 0.8336, 0.0559], ["Si", 0.0002, 0.3334, 0.0555], ["C", 0.1667, 0.5, 0.0696], ["C", 0.3333, 0.8333, 0.0696], ["C", 0.1667, 1.0, 0.0696], ["C", 0.3333, 0.3333, 0.0696], ["C", 0.5, 0.6667, 0.0696], ["C", 0.5, 0.1667, 0.0696], ["C", 0.6667, 0.5, 0.0696], ["C", 0.8333, 0.8333, 0.0696], ["C", 0.6667, 1.0, 0.0696], ["C", 0.8333, 0.3333, 0.0696], ["C", 0.0, 0.6667, 0.0696], ["C", 0.0, 0.1667, 0.0696], ["Si", 0.1667, 0.5, 0.1116], ["Si", 0.3333, 0.8333, 0.1116], ["Si", 0.1667, 1.0, 0.1116], ["Si", 0.3333, 0.3333, 0.1116], ["Si", 0.5, 0.6667, 0.1116], ["Si", 0.5, 0.1667, 0.1116], ["Si", 0.6667, 0.5, 0.1116], ["Si", 0.8333, 0.8333, 0.1116], ["Si", 0.6667, 1.0, 0.1116], ["Si", 0.8333, 0.3333, 0.1116], ["Si", 0.0, 0.6667, 0.1116], ["Si", 0.0, 0.1667, 0.1116], ["C", 0.1667, 0.6667, 0.1256], ["C", 0.3333, 0.0, 0.1256], ["C", 0.1667, 0.1667, 0.1256], ["C", 0.3333, 0.5, 0.1256], ["C", 0.5, 0.8333, 0.1256], ["C", 0.5, 0.3333, 0.1256], ["C", 0.6667, 0.6667, 0.1256], ["C", 0.8333, 0.0, 0.1256], ["C", 0.6667, 0.1667, 0.1256], ["C", 0.8333, 0.5, 0.1256], ["C", 0.0, 0.8333, 0.1256], ["C", 0.0, 0.3333, 0.1256], ["Si", 0.1667, 0.6667, 0.1674], ["Si", 0.3333, 0.0, 0.1674], ["Si", 0.1667, 0.1667, 0.1674], ["Si", 0.3333, 0.5, 0.1674], ["Si", 0.5, 0.8333, 0.1674], ["Si", 0.5, 0.3333, 0.1674], ["Si", 0.6667, 0.6667, 0.1674], ["Si", 0.8333, 0.0, 0.1674], ["Si", 0.6667, 0.1667, 0.1674], ["Si", 0.8333, 0.5, 0.1674], ["Si", 0.0, 0.8333, 0.1674], ["Si", 0.0, 0.3333, 0.1674], ["C", 1.0, 0.5, 0.1812], ["C", 0.1667, 0.8333, 0.1812], ["C", 0.0, 0.0, 0.1812], ["C", 0.1667, 0.3333, 0.1812], ["C", 0.3333, 0.6667, 0.1812], ["C", 0.3333, 0.1667, 0.1812], ["C", 0.5, 0.5, 0.1812], ["C", 0.6667, 0.8333, 0.1812], ["C", 0.5, 1.0, 0.1812], ["C", 0.6667, 0.3333, 0.1812], ["C", 0.8333, 0.6667, 0.1812], ["C", 0.8333, 0.1667, 0.1812], ["Si", 1.0, 0.5, 0.2232], ["Si", 0.1667, 0.8333, 0.2232], ["Si", 0.0, 0.0, 0.2232], ["Si", 0.1667, 0.3333, 0.2232], ["Si", 0.3333, 0.6667, 0.2232], ["Si", 0.3333, 0.1667, 0.2232], ["Si", 0.5, 0.5, 0.2232], ["Si", 0.6667, 0.8333, 0.2232], ["Si", 0.5, 1.0, 0.2232], ["Si", 0.6667, 0.3333, 0.2232], ["Si", 0.8333, 0.6667, 0.2232], ["Si", 0.8333, 0.1667, 0.2232], ["C", 0.1667, 0.6667, 0.2372], ["C", 0.3333, 0.0, 0.2372], ["C", 0.1667, 0.1667, 0.2372], ["C", 0.3333, 0.5, 0.2372], ["C", 0.5, 0.8333, 0.2372], ["C", 0.5, 0.3333, 0.2372], ["C", 0.6667, 0.6667, 0.2372], ["C", 0.8333, 0.0, 0.2372], ["C", 0.6667, 0.1667, 0.2372], ["C", 0.8333, 0.5, 0.2372], ["C", 0.0, 0.8333, 0.2372], ["C", 0.0, 0.3333, 0.2372], ["H", 0.1667, 0.6667, 0.2609], ["H", 0.3333, 0.0, 0.2609], ["H", 0.1667, 0.1667, 0.2609], ["H", 0.3333, 0.5, 0.2609], ["H", 0.5, 0.8333, 0.2609], ["H", 0.5, 0.3333, 0.2609], ["H", 0.6667, 0.6667, 0.2609], ["H", 0.8333, 0.0, 0.2609], ["H", 0.6667, 0.1667, 0.2609], ["H", 0.8333, 0.5, 0.2609], ["H", 0.0, 0.8333, 0.2609], ["H", 0.0, 0.3333, 0.2609], ["O", 0.6613, 0.9556, 0.7062], ["O", 0.1641, 0.8381, 0.9644], ["O", 0.8906, 0.6527, 0.9057], ["O", 0.3911, 0.6093, 0.9074], ["La", 0.4687, 0.7804, 0.7446], ["La", 0.0595, 0.3385, 0.8627], ["O", 0.8242, 0.6687, 0.9644], ["La", 0.7899, 0.0958, 0.7969], ["Sc", 0.0833, 0.7629, 0.8786], ["O", 0.2413, 0.7974, 0.8488], ["O", 0.1381, 0.1647, 0.8709], ["Sc", 0.1582, 0.1558, 0.6715], ["O", 0.3907, 0.2876, 0.9088], ["O", 0.1512, 0.021, 0.7032], ["O", 0.188, 0.7038, 0.9127], ["O", 0.8118, 0.1585, 0.6428], ["O", 0.0393, 0.3911, 0.8096], ["O", 0.8804, 0.199, 0.7505], ["Sc", 0.4938, 0.3133, 0.9452], ["O", 0.652, 0.3196, 0.6426], ["Sc", 0.1148, 0.608, 0.8215], ["O", 0.1814, 0.3515, 0.9627], ["O", 0.0472, 0.3605, 0.9139], ["Sc", 0.5131, 0.3025, 0.6728], ["O", 0.0463, 0.1244, 0.7849], ["O", 0.151, 0.9402, 0.7593], ["O", 0.3376, 0.6749, 0.645], ["O", 0.5045, 0.4922, 0.9632], ["O", 0.2259, 0.9758, 0.9012], ["Sc", 0.6575, 0.0005, 0.9333], ["O", 0.0179, 0.5724, 0.7338], ["La", 0.1296, 0.1553, 0.9278], ["O", 0.8439, 0.7272, 0.7331], ["O", 0.8403, 0.3371, 0.7038], ["La", 0.4992, 0.6152, 0.8242], ["O", 0.9955, 0.4911, 0.6432], ["O", 0.1464, 0.491, 0.6909], ["O", 0.4764, 0.6432, 0.7017], ["O", 0.9867, 0.5463, 0.8574], ["O", 0.5267, 0.8602, 0.8454], ["Sc", 0.3292, 0.5033, 0.6722], ["Sc", 0.6966, 0.1382, 0.7253], ["Sc", 0.3194, 0.0405, 0.7266], ["O", 0.8489, 0.6727, 0.6454], ["O", 0.6855, 0.3376, 0.9621], ["Sc", 0.8026, 0.5063, 0.7265], ["O", 0.5962, 0.1119, 0.819], ["O", 0.971, 0.8218, 0.8538], ["O", 0.2724, 0.5654, 0.846], ["O", 0.4024, 0.2114, 0.7536], ["O", 0.2018, 0.8454, 0.6439], ["O", 0.8092, 0.8606, 0.8036], ["La", 0.9822, 0.0157, 0.736], ["O", 0.021, 0.1985, 0.6988], ["O", 0.5579, 0.2535, 0.864], ["Sc", 0.6298, 0.1058, 0.8669], ["O", 0.2899, 0.8298, 0.72], ["Sc", 0.4025, 0.9216, 0.8193], ["La", 0.5088, 0.9271, 0.6679], ["O", 0.3347, 0.1737, 0.6438], ["Sc", 0.3671, 0.7366, 0.8771], ["La", 0.6381, 0.6782, 0.925], ["O", 0.5023, 0.5066, 0.6451], ["La", 0.4533, 0.4375, 0.738], ["Sc", 0.9585, 0.3092, 0.6689], ["La", 0.7499, 0.5086, 0.8627], ["Sc", 0.1304, 0.7462, 0.7594], ["O", 0.2248, 0.4345, 0.751], ["O", 0.3225, 0.0672, 0.8278], ["La", 0.0992, 0.6772, 0.68], ["O", 0.7568, 0.9191, 0.9089], ["O", 0.6679, 0.5288, 0.8171], ["La", 0.0836, 0.9511, 0.8103], ["O", 0.6432, 0.4775, 0.699], ["O", 0.3424, 0.3314, 0.6914], ["O", 0.0029, 0.5099, 0.9629], ["O", 0.3318, 0.684, 0.9649], ["O", 0.4959, 0.0027, 0.9625], ["O", 0.654, 0.8388, 0.6438], ["O", 0.9994, 0.9987, 0.9633], ["Sc", 0.9896, 0.6779, 0.943], ["O", 0.5655, 0.6531, 0.7712], ["Sc", 0.7682, 0.6642, 0.7809], ["Sc", 0.2247, 0.5376, 0.9345], ["Sc", 0.1717, 0.3355, 0.7896], ["La", 0.8122, 0.9034, 0.8611], ["Sc", 0.3281, 0.1522, 0.8726], ["O", 0.9955, 0.6918, 0.7948], ["Sc", 0.8671, 0.3217, 0.9365], ["O", 0.6452, 0.6574, 0.8706], ["O", 0.8254, 0.1578, 0.9629], ["O", 0.5866, 0.0171, 0.7615], ["Sc", 0.323, 0.9068, 0.9313], ["O", 0.2895, 0.7563, 0.7882], ["O", 0.8249, 0.1348, 0.8509], ["La", 0.7111, 0.7133, 0.68], ["O", 0.0042, 0.0093, 0.6442], ["O", 0.6515, 0.8404, 0.9633], ["O", 0.1579, 0.331, 0.6439], ["O", 0.359, 0.377, 0.8068], ["La", 0.5175, 0.2753, 0.8006], ["O", 0.6858, 0.4546, 0.7616], ["O", 0.4853, 0.9361, 0.9022], ["Sc", 0.039, 0.386, 0.7291], ["O", 0.3216, 0.1555, 0.9639], ["O", 0.7303, 0.193, 0.9075], ["O", 0.5074, 0.1249, 0.6978]]}, "structure_after_r2scan": {"lattice_angstrom": [[9.228, 5.328, 0.0], [-9.228, 5.328, 0.0], [0.0, 0.0, 45.119]], "sites_fractional": [["Si", 0.9976, 0.4978, 0.6081], ["Si", 0.1688, 0.8338, 0.6081], ["Si", 0.0001, 0.9986, 0.6088], ["Si", 0.1654, 0.3313, 0.6076], ["Si", 0.329, 0.6649, 0.6092], ["Si", 0.3336, 0.1702, 0.6078], ["Si", 0.5024, 0.5012, 0.6086], ["Si", 0.6684, 0.8342, 0.6078], ["Si", 0.4975, 0.9996, 0.5963], ["Si", 0.6629, 0.3287, 0.6076], ["Si", 0.836, 0.6665, 0.6094], ["Si", 0.833, 0.1627, 0.6065], ["C", 0.1653, 0.6654, 0.5939], ["C", 0.332, 0.0025, 0.5927], ["C", 0.1662, 0.166, 0.5936], ["C", 0.3337, 0.5005, 0.5947], ["C", 0.4977, 0.831, 0.5937], ["C", 0.5002, 0.3344, 0.5935], ["C", 0.6682, 0.6675, 0.5944], ["C", 0.8336, 0.9981, 0.5933], ["C", 0.6675, 0.1654, 0.5921], ["C", 0.8309, 0.4971, 0.5944], ["C", 0.0016, 0.8329, 0.5943], ["C", 0.9988, 0.3317, 0.5936], ["Si", 0.1656, 0.6655, 0.5522], ["Si", 0.3318, 0.0006, 0.5504], ["Si", 0.1665, 0.1668, 0.552], ["Si", 0.3329, 0.4997, 0.5524], ["Si", 0.4994, 0.8316, 0.5507], ["Si", 0.5, 0.3345, 0.5519], ["Si", 0.6677, 0.6668, 0.5524], ["Si", 0.8343, 0.9994, 0.5518], ["Si", 0.6678, 0.1675, 0.5501], ["Si", 0.8327, 0.5001, 0.5524], ["Si", 0.9998, 0.8327, 0.5524], ["Si", 0.0002, 0.3329, 0.5519], ["C", 0.1667, 0.5, 0.5377], ["C", 0.3333, 0.8333, 0.5377], ["C", 0.1667, 1.0, 0.5377], ["C", 0.3333, 0.3333, 0.5377], ["C", 0.5, 0.6667, 0.5377], ["C", 0.5, 0.1667, 0.5377], ["C", 0.6667, 0.5, 0.5377], ["C", 0.8333, 0.8333, 0.5377], ["C", 0.6667, 1.0, 0.5377], ["C", 0.8333, 0.3333, 0.5377], ["C", 0.0, 0.6667, 0.5377], ["C", 0.0, 0.1667, 0.5377], ["Si", 0.1667, 0.5, 0.4958], ["Si", 0.3333, 0.8333, 0.4958], ["Si", 0.1667, 1.0, 0.4958], ["Si", 0.3333, 0.3333, 0.4958], ["Si", 0.5, 0.6667, 0.4958], ["Si", 0.5, 0.1667, 0.4958], ["Si", 0.6667, 0.5, 0.4958], ["Si", 0.8333, 0.8333, 0.4958], ["Si", 0.6667, 1.0, 0.4958], ["Si", 0.8333, 0.3333, 0.4958], ["Si", 0.0, 0.6667, 0.4958], ["Si", 0.0, 0.1667, 0.4958], ["C", 0.1667, 0.6667, 0.4818], ["C", 0.3333, 0.0, 0.4818], ["C", 0.1667, 0.1667, 0.4818], ["C", 0.3333, 0.5, 0.4818], ["C", 0.5, 0.8333, 0.4818], ["C", 0.5, 0.3333, 0.4818], ["C", 0.6667, 0.6667, 0.4818], ["C", 0.8333, 0.0, 0.4818], ["C", 0.6667, 0.1667, 0.4818], ["C", 0.8333, 0.5, 0.4818], ["C", 0.0, 0.8333, 0.4818], ["C", 0.0, 0.3333, 0.4818], ["Si", 0.1667, 0.6667, 0.44], ["Si", 0.3333, 0.0, 0.44], ["Si", 0.1667, 0.1667, 0.44], ["Si", 0.3333, 0.5, 0.44], ["Si", 0.5, 0.8333, 0.44], ["Si", 0.5, 0.3333, 0.44], ["Si", 0.6667, 0.6667, 0.44], ["Si", 0.8333, 0.0, 0.44], ["Si", 0.6667, 0.1667, 0.44], ["Si", 0.8333, 0.5, 0.44], ["Si", 0.0, 0.8333, 0.44], ["Si", 0.0, 0.3333, 0.44], ["C", 1.0, 0.5, 0.4261], ["C", 0.1667, 0.8333, 0.4261], ["C", 0.0, 0.0, 0.4261], ["C", 0.1667, 0.3333, 0.4261], ["C", 0.3333, 0.6667, 0.4261], ["C", 0.3333, 0.1667, 0.4261], ["C", 0.5, 0.5, 0.4261], ["C", 0.6667, 0.8333, 0.4261], ["C", 0.5, 1.0, 0.4261], ["C", 0.6667, 0.3333, 0.4261], ["C", 0.8333, 0.6667, 0.4261], ["C", 0.8333, 0.1667, 0.4261], ["Si", 1.0, 0.5, 0.3842], ["Si", 0.1667, 0.8333, 0.3842], ["Si", 0.0, 0.0, 0.3842], ["Si", 0.1667, 0.3333, 0.3842], ["Si", 0.3333, 0.6667, 0.3842], ["Si", 0.3333, 0.1667, 0.3842], ["Si", 0.5, 0.5, 0.3842], ["Si", 0.6667, 0.8333, 0.3842], ["Si", 0.5, 1.0, 0.3842], ["Si", 0.6667, 0.3333, 0.3842], ["Si", 0.8333, 0.6667, 0.3842], ["Si", 0.8333, 0.1667, 0.3842], ["C", 0.1667, 0.6667, 0.3702], ["C", 0.3333, 0.0, 0.3702], ["C", 0.1667, 0.1667, 0.3702], ["C", 0.3333, 0.5, 0.3702], ["C", 0.5, 0.8333, 0.3702], ["C", 0.5, 0.3333, 0.3702], ["C", 0.6667, 0.6667, 0.3702], ["C", 0.8333, 0.0, 0.3702], ["C", 0.6667, 0.1667, 0.3702], ["C", 0.8333, 0.5, 0.3702], ["C", 0.0, 0.8333, 0.3702], ["C", 0.0, 0.3333, 0.3702], ["H", 0.1667, 0.6667, 0.3465], ["H", 0.3333, 0.0, 0.3465], ["H", 0.1667, 0.1667, 0.3465], ["H", 0.3333, 0.5, 0.3465], ["H", 0.5, 0.8333, 0.3465], ["H", 0.5, 0.3333, 0.3465], ["H", 0.6667, 0.6667, 0.3465], ["H", 0.8333, 0.0, 0.3465], ["H", 0.6667, 0.1667, 0.3465], ["H", 0.8333, 0.5, 0.3465], ["H", 0.0, 0.8333, 0.3465], ["H", 0.0, 0.3333, 0.3465], ["Si", 0.0021, 0.5024, 0.0008], ["Si", 0.1665, 0.8349, 0.0013], ["Si", 0.9987, 0.9989, 0.9992], ["Si", 0.171, 0.3371, 0.9993], ["Si", 0.3349, 0.6718, 0.0006], ["Si", 0.3286, 0.1625, 0.0009], ["Si", 0.5006, 0.5, 0.9998], ["Si", 0.6634, 0.8346, 0.9996], ["Si", 0.4993, 0.0005, 0.9994], ["Si", 0.6735, 0.3343, 0.9995], ["Si", 0.8309, 0.6685, 0.0008], ["Si", 0.8331, 0.1634, 0.0002], ["C", 0.1663, 0.6677, 0.0146], ["C", 0.3336, 0.9999, 0.0142], ["C", 0.1655, 0.1677, 0.0138], ["C", 0.3357, 0.5029, 0.0137], ["C", 0.5002, 0.8365, 0.0145], ["C", 0.5016, 0.3317, 0.0128], ["C", 0.6646, 0.6676, 0.0137], ["C", 0.8327, 0.9987, 0.0137], ["C", 0.6676, 0.1664, 0.0135], ["C", 0.8347, 0.5018, 0.0139], ["C", 0.9993, 0.8337, 0.0143], ["C", 0.0007, 0.3336, 0.013], ["Si", 0.1663, 0.6667, 0.0561], ["Si", 0.3335, 0.9997, 0.0559], ["Si", 0.1661, 0.1668, 0.0556], ["Si", 0.334, 0.5005, 0.0555], ["Si", 0.5002, 0.8341, 0.0558], ["Si", 0.5004, 0.3329, 0.0554], ["Si", 0.666, 0.667, 0.0556], ["Si", 0.8331, 0.9996, 0.0555], ["Si", 0.6665, 0.1662, 0.0555], ["Si", 0.8335, 0.5001, 0.0558], ["Si", 0.9998, 0.8335, 0.0558], ["Si", 0.0001, 0.3332, 0.0554], ["C", 0.1667, 0.5, 0.0696], ["C", 0.3333, 0.8333, 0.0696], ["C", 0.1667, 1.0, 0.0696], ["C", 0.3333, 0.3333, 0.0696], ["C", 0.5, 0.6667, 0.0696], ["C", 0.5, 0.1667, 0.0696], ["C", 0.6667, 0.5, 0.0696], ["C", 0.8333, 0.8333, 0.0696], ["C", 0.6667, 1.0, 0.0696], ["C", 0.8333, 0.3333, 0.0696], ["C", 0.0, 0.6667, 0.0696], ["C", 0.0, 0.1667, 0.0696], ["Si", 0.1667, 0.5, 0.1116], ["Si", 0.3333, 0.8333, 0.1116], ["Si", 0.1667, 1.0, 0.1116], ["Si", 0.3333, 0.3333, 0.1116], ["Si", 0.5, 0.6667, 0.1116], ["Si", 0.5, 0.1667, 0.1116], ["Si", 0.6667, 0.5, 0.1116], ["Si", 0.8333, 0.8333, 0.1116], ["Si", 0.6667, 1.0, 0.1116], ["Si", 0.8333, 0.3333, 0.1116], ["Si", 0.0, 0.6667, 0.1116], ["Si", 0.0, 0.1667, 0.1116], ["C", 0.1667, 0.6667, 0.1256], ["C", 0.3333, 0.0, 0.1256], ["C", 0.1667, 0.1667, 0.1256], ["C", 0.3333, 0.5, 0.1256], ["C", 0.5, 0.8333, 0.1256], ["C", 0.5, 0.3333, 0.1256], ["C", 0.6667, 0.6667, 0.1256], ["C", 0.8333, 0.0, 0.1256], ["C", 0.6667, 0.1667, 0.1256], ["C", 0.8333, 0.5, 0.1256], ["C", 0.0, 0.8333, 0.1256], ["C", 0.0, 0.3333, 0.1256], ["Si", 0.1667, 0.6667, 0.1674], ["Si", 0.3333, 0.0, 0.1674], ["Si", 0.1667, 0.1667, 0.1674], ["Si", 0.3333, 0.5, 0.1674], ["Si", 0.5, 0.8333, 0.1674], ["Si", 0.5, 0.3333, 0.1674], ["Si", 0.6667, 0.6667, 0.1674], ["Si", 0.8333, 0.0, 0.1674], ["Si", 0.6667, 0.1667, 0.1674], ["Si", 0.8333, 0.5, 0.1674], ["Si", 0.0, 0.8333, 0.1674], ["Si", 0.0, 0.3333, 0.1674], ["C", 1.0, 0.5, 0.1812], ["C", 0.1667, 0.8333, 0.1812], ["C", 0.0, 0.0, 0.1812], ["C", 0.1667, 0.3333, 0.1812], ["C", 0.3333, 0.6667, 0.1812], ["C", 0.3333, 0.1667, 0.1812], ["C", 0.5, 0.5, 0.1812], ["C", 0.6667, 0.8333, 0.1812], ["C", 0.5, 1.0, 0.1812], ["C", 0.6667, 0.3333, 0.1812], ["C", 0.8333, 0.6667, 0.1812], ["C", 0.8333, 0.1667, 0.1812], ["Si", 1.0, 0.5, 0.2232], ["Si", 0.1667, 0.8333, 0.2232], ["Si", 0.0, 0.0, 0.2232], ["Si", 0.1667, 0.3333, 0.2232], ["Si", 0.3333, 0.6667, 0.2232], ["Si", 0.3333, 0.1667, 0.2232], ["Si", 0.5, 0.5, 0.2232], ["Si", 0.6667, 0.8333, 0.2232], ["Si", 0.5, 1.0, 0.2232], ["Si", 0.6667, 0.3333, 0.2232], ["Si", 0.8333, 0.6667, 0.2232], ["Si", 0.8333, 0.1667, 0.2232], ["C", 0.1667, 0.6667, 0.2372], ["C", 0.3333, 0.0, 0.2372], ["C", 0.1667, 0.1667, 0.2372], ["C", 0.3333, 0.5, 0.2372], ["C", 0.5, 0.8333, 0.2372], ["C", 0.5, 0.3333, 0.2372], ["C", 0.6667, 0.6667, 0.2372], ["C", 0.8333, 0.0, 0.2372], ["C", 0.6667, 0.1667, 0.2372], ["C", 0.8333, 0.5, 0.2372], ["C", 0.0, 0.8333, 0.2372], ["C", 0.0, 0.3333, 0.2372], ["H", 0.1667, 0.6667, 0.2609], ["H", 0.3333, 0.0, 0.2609], ["H", 0.1667, 0.1667, 0.2609], ["H", 0.3333, 0.5, 0.2609], ["H", 0.5, 0.8333, 0.2609], ["H", 0.5, 0.3333, 0.2609], ["H", 0.6667, 0.6667, 0.2609], ["H", 0.8333, 0.0, 0.2609], ["H", 0.6667, 0.1667, 0.2609], ["H", 0.8333, 0.5, 0.2609], ["H", 0.0, 0.8333, 0.2609], ["H", 0.0, 0.3333, 0.2609], ["O", 0.6649, 0.9668, 0.7057], ["O", 0.1659, 0.8366, 0.9647], ["O", 0.8897, 0.6428, 0.9061], ["O", 0.3962, 0.6093, 0.9086], ["La", 0.4746, 0.7805, 0.7437], ["La", 0.0638, 0.334, 0.8636], ["O", 0.8279, 0.6677, 0.9645], ["La", 0.7993, 0.0962, 0.7981], ["Sc", 0.0867, 0.7563, 0.8787], ["O", 0.2465, 0.7922, 0.8493], ["O", 0.1418, 0.1603, 0.8714], ["Sc", 0.1583, 0.1508, 0.6717], ["O", 0.3922, 0.284, 0.9092], ["O", 0.1584, 0.0193, 0.7034], ["O", 0.1889, 0.6985, 0.9132], ["O", 0.8157, 0.1582, 0.6426], ["O", 0.0423, 0.3833, 0.8105], ["O", 0.8848, 0.2056, 0.752], ["Sc", 0.4954, 0.3099, 0.9454], ["O", 0.642, 0.2906, 0.6426], ["Sc", 0.1192, 0.6021, 0.8217], ["O", 0.1831, 0.3495, 0.9631], ["O", 0.049, 0.3567, 0.9145], ["Sc", 0.5134, 0.3103, 0.6724], ["O", 0.0513, 0.12, 0.7851], ["O", 0.155, 0.9356, 0.7597], ["O", 0.3345, 0.6709, 0.6455], ["O", 0.5061, 0.4896, 0.9632], ["O", 0.2281, 0.9707, 0.9018], ["Sc", 0.6607, 0.9984, 0.934], ["O", 0.0247, 0.571, 0.7331], ["La", 0.1328, 0.154, 0.9284], ["O", 0.8483, 0.7291, 0.7327], ["O", 0.8449, 0.3309, 0.7034], ["La", 0.5012, 0.6086, 0.8244], ["O", 0.9989, 0.4917, 0.6441], ["O", 0.1547, 0.485, 0.6914], ["O", 0.4828, 0.6359, 0.7028], ["O", 0.9914, 0.543, 0.8577], ["O", 0.5316, 0.8538, 0.8457], ["Sc", 0.3377, 0.5038, 0.6722], ["Sc", 0.7012, 0.1445, 0.7283], ["Sc", 0.3252, 0.0388, 0.7272], ["O", 0.8402, 0.6687, 0.6452], ["O", 0.6866, 0.3358, 0.9625], ["Sc", 0.8113, 0.5111, 0.7253], ["O", 0.6019, 0.1088, 0.8201], ["O", 0.9753, 0.8182, 0.8545], ["O", 0.2757, 0.5601, 0.8466], ["O", 0.4068, 0.2065, 0.7548], ["O", 0.1986, 0.8493, 0.6432], ["O", 0.8161, 0.8573, 0.8035], ["La", 0.9896, 0.0085, 0.7368], ["O", 0.0225, 0.1934, 0.6991], ["O", 0.5628, 0.2514, 0.865], ["Sc", 0.6331, 0.1029, 0.8678], ["O", 0.2953, 0.8292, 0.7225], ["Sc", 0.4092, 0.9167, 0.8195], ["La", 0.5778, 0.006, 0.6643], ["O", 0.3343, 0.1722, 0.6438], ["Sc", 0.3728, 0.7329, 0.8775], ["La", 0.6439, 0.6765, 0.9255], ["O", 0.505, 0.5004, 0.6451], ["La", 0.4587, 0.4342, 0.7384], ["Sc", 0.97, 0.3134, 0.6695], ["La", 0.7533, 0.5052, 0.863], ["Sc", 0.137, 0.742, 0.7598], ["O", 0.2288, 0.4298, 0.7518], ["O", 0.3279, 0.0609, 0.8287], ["La", 0.1362, 0.6884, 0.68], ["O", 0.7587, 0.9164, 0.9091], ["O", 0.6727, 0.5248, 0.8168], ["La", 0.089, 0.9454, 0.8107], ["O", 0.6487, 0.4793, 0.6984], ["O", 0.344, 0.3285, 0.6916], ["O", 0.0036, 0.5083, 0.9633], ["O", 0.3313, 0.6837, 0.9651], ["O", 0.4974, 0.0022, 0.9627], ["O", 0.6557, 0.8415, 0.6435], ["O", 0.0001, 0.9979, 0.9635], ["Sc", 0.9932, 0.6767, 0.9432], ["O", 0.5692, 0.6491, 0.7713], ["Sc", 0.7703, 0.6605, 0.781], ["Sc", 0.227, 0.5347, 0.9351], ["Sc", 0.1764, 0.3303, 0.7903], ["La", 0.814, 0.8979, 0.8614], ["Sc", 0.33, 0.1473, 0.8731], ["O", 0.0029, 0.6876, 0.7953], ["Sc", 0.8678, 0.3212, 0.9369], ["O", 0.6453, 0.6511, 0.8708], ["O", 0.8261, 0.1574, 0.9633], ["O", 0.5926, 0.0142, 0.7628], ["Sc", 0.3251, 0.9008, 0.9317], ["O", 0.2959, 0.7517, 0.7886], ["O", 0.8293, 0.1301, 0.8519], ["La", 0.7159, 0.7177, 0.6801], ["O", 0.002, 0.0059, 0.6444], ["O", 0.6526, 0.8379, 0.9636], ["O", 0.1604, 0.3286, 0.6442], ["O", 0.3618, 0.3692, 0.8079], ["La", 0.5232, 0.2712, 0.8013], ["O", 0.695, 0.4524, 0.7606], ["O", 0.4883, 0.9339, 0.9023], ["Sc", 0.0449, 0.3838, 0.7297], ["O", 0.3228, 0.1555, 0.9642], ["O", 0.7324, 0.1907, 0.9081], ["O", 0.5155, 0.1362, 0.699]]}, "definitions": "The barrier for holes is the channel's valence edge less the insulator's, and that for electrons is the insulator's conduction edge less the channel's. By our own rule, the glass's valence edge passes over one filled level for every 20 anions, which in oxides usually puts it 0.2 to 0.7 eV under the highest, and with nitrogen can put it further. Its conduction edge passes over up to as many empty levels that are spread over fewer than ten atoms.", "run_times": ["r²SCAN and HSE06 on the channel's crystal (8 atoms): 8 s on 16 vCPUs (Intel Xeon).", "melt, quench and vibrations of the glass with PET-MAD, 6 runs (100 atoms): 1,692 to 2,012 s each on 4 vCPUs (AMD EPYC).", "r²SCAN relaxation of the glass in the DFT code, 6 runs (100 atoms): 200 to 399 s each on 16 vCPUs (AMD EPYC, Intel Xeon).", "levels of the glass in the DFT code, once with HSE06 and twice with dielectric-dependent PBE0, 6 runs (100 atoms): 235 to 506 s each on 16 vCPUs (AMD EPYC, Intel Xeon).", "melt and quench of the insulator on the channel with PET-MAD, 10 runs (275 atoms): 928 to 2,354 s each on 16 vCPUs (AMD EPYC, Intel Xeon).", "r²SCAN relaxation of the stack in the DFT code, 10 runs (371 atoms): 235 to 701 s each on 16 vCPUs (AMD EPYC, Intel Xeon)."]}